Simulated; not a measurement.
{"formula": "La3NiZn3", "space_group": "Imm2", "property": "optical response and colour of a metal", "method": {"name": "r²SCAN", "program": "dft", "known_error": "In our tests on 21 metals, its reflectance near 633 nm missed the measured one by 4 percentage points in the median, but by 19 to 28 in copper, TiN and AuAl₂, and in an earlier test by 38 in VN."}, "notes": ["The spectrum is that of independent particles, without local fields or spin–orbit coupling. The free electrons' damping isn't calculated, but taken as 0.1 eV. The transitions between bands are smeared by 0.1 eV, and their lifetimes, which would smooth peaks and dips, are left out.", "A reflectance is a flat surface's at normal incidence, and the colour is that of its mirror reflection in daylight. They and ε are means over polarisations. The film is free-standing and has that mean ε, and the sunlight is AM1.5G. The sphere is far smaller than the wavelength, and a value for a range is a mean over photon energy.", "r²SCAN misplaces the f levels of La, so the transitions from or to them are unreliable.", "The lowest plasmon is taken as the first energy at which ε₁ rises through zero with an ε₂ under 2, or under 5 if that zero is sharp. The strongest peak of energy loss can lie far higher. Over 8 eV ε₁ often grazes zero, so the plasmon can be many eV wide, and another zero could have counted. Its energy hasn't been tested against measurement."], "values": {"unscreened_plasma_energy_of_free_electrons_eV": 2.65, "least_unscreened_plasma_energy_over_polarisations_eV": 2.05, "polarisation_of_plasmon_and_onset": "along b", "lowest_plasmon_eV": 11.95, "interband_onset_eV": null, "reflectance_percent": {"450 nm": 59, "550 nm": 59, "633 nm": 60, "650 nm": 61}, "permittivity_at_633_nm": {"ε1": -7.0, "ε2": 17}, "interband_ε2": {"0.5 eV": 92, "0.75 eV": 60, "1 eV": 46, "1.25 eV": 35, "1.5 eV": 25, "2 eV": 17, "3 eV": 8.8, "5 eV": 6.1}, "plasmonic_quality_−ε1/ε2_at_633_nm": 0.41, "colour_CIELAB": {"L*": 81, "a*": 1, "b*": 1, "C*": 2}, "sunlight_absorbed_by_an_opaque_piece_percent": 36, "daylight_through_a_10_nm_film_percent": 28, "width_of_hyperbolic_range_eV": 0.0, "absorption_of_a_small_sphere_in_water_um2_per_um3": {"400 to 700 nm": 21, "700 to 1350 nm": 4.8}, "mean_interband_ε2_from_800_to_2500_nm": 48}, "structure": {"cell": {"a": 3.858, "b": 4.596, "c": 19.296}, "sites": [["La", "2a", 0, 0, 0], ["La", "2a", 0, 0, 0.3625], ["La", "2b", 0, 0.5, 0.1698], ["Ni", "2b", 0, 0.5, 0.6044], ["Zn", "2a", 0, 0, 0.5431], ["Zn", "2a", 0, 0, 0.8103], ["Zn", "2b", 0, 0.5, 0.735]], "relaxed_in": "r²SCAN", "starting_structure": "a calculated one from the Alexandria database"}, "ground_state": {"method": "r²SCAN", "program": "dft", "energy_above_hull_meV_per_atom": 27, "magnetic_order": "none"}, "notes_on_the_results": {"notes": ["The free electrons' plasma energy is 2.65 eV (2.9 along a, 2.9 along b and 2.0 along c). The plasmon is given for light polarised along b, where the crystal conducts best. That polarisation's ε₁ first rises through zero at 4.61 eV, but with an ε₂ of 5.1 that is too damped to count as a plasmon. The lowest zero that is sharp, or has little loss, is the plasmon at 11.95 eV.", "Up to 8 eV, the mean ε₂ of the transitions between bands has a local peak of 6.8 at 5.2 eV. For light polarised along b, the ε₂ of the transitions between bands is already over 1 at 0.3 eV, the lowest energy that is looked at, so no onset is given. A clear window, in which it stays under 1 just above the plasmon, is looked for only where the plasmon lies under 5 eV.", "At 633 nm, depending on the polarisation, it reflects 60% along a, 59% along b and 62% along c, a contrast of 3 points.", "The absorption of a small sphere of it in water has no strong, clear peak between 0.5 and 5 eV, but rises to 65 μm² per μm³ by 5 eV. The sphere's plasmon needs ε₁ near −3.5 and a small ε₂.", "From 4.62 eV to 5.17 eV, ε₁ is negative for one polarisation and positive for another, and that is the widest of several such stretches. But to count as hyperbolic it has to be larger in size than ε₂ in both, and no such range is 0.05 eV wide. Within that stretch it comes nearest at 4.92 eV, where ε is −0.80 + 6.4i along a, 0.90 + 5.7i along b and 0.21 + 5.3i along c."]}, "run_times": {"this_property": ["r²SCAN single point with independent-particle optics (7 atoms, 400 k-points, 134 bands, k·p interpolation between the k-points): 2.4 min on 4 vCPUs (AMD EPYC)."]}}